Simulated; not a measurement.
{"formula": "Nb2VSb", "space_group": "P4_2/mmc", "property": "electric field gradients and quadrupole couplings", "method": {"name": "r²SCAN", "program": "dft", "known_error": "In our tests on 74 crystals, none a known magnet or with a U, 83 quadrupole couplings lay typically 10% from the measured ones, but small ones can be far off, and in four salts with nearly degenerate d orbitals Fe's Mössbauer splittings were mostly 1.6 to 3 times too large."}, "notes": ["The gradients are for atoms at rest. Vzz is the tensor's principal value of largest size. A coupling is the size of eQVzz/h, for the isotope's tabulated quadrupole moment Q (Stone, IAEA, INDC(NDS)-0833, 2021).", "Spin–orbit coupling is left out, which can move the gradients at and beside Sb. In our tests it moved some heavy elements' by next to nothing, and Bi's in Bi₂Se₃ by over half.", "The gradients are those of the magnetic state, whose order, uneven filling of the orbitals or slight distortion can give a site a gradient or an asymmetry that the structure's symmetry forbids. Where it makes a site's atoms differ, the largest is given. An NQR line leaves out the hyperfine field of that order, which would split it."], "caution": "Some of these results are doubtful; see the notes after them.", "values": {"sites": {"Nb": {"Vzz_1e21_V_per_m2": -3.27, "asymmetry": 0.72, "isotope": "93Nb", "quadrupole_coupling_size_MHz": 25.3, "highest_NQR_line_MHz": 4.03}, "V": {"Vzz_1e21_V_per_m2": -1.77, "asymmetry": 0.0, "isotope": "51V", "quadrupole_coupling_size_MHz": 2.22, "highest_NQR_line_MHz": 0.476}, "Sb": {"Vzz_1e21_V_per_m2": 6.08, "asymmetry": 0.15, "Vzz_axis": "at right angles to c", "isotope": "121Sb", "quadrupole_coupling_size_MHz": 79.8, "highest_NQR_line_MHz": 23.8}}}, "structure": {"cell": {"a": 5.211, "c": 5.15}, "sites": [["Nb", "4j", 0.2494, 0, 0], ["V", "2f", 0.5, 0.5, 0.25], ["Sb", "2c", 0, 0.5, 0]], "relaxed_in": "r²SCAN", "starting_structure": "a calculated one from the Open Quantum Materials Database"}, "ground_state": {"method": "r²SCAN", "program": "dft", "energy_above_hull_meV_per_atom": 62, "magnetic_order": "antiferromagnetic"}, "notes_on_the_results": {"notes": ["Among the atoms of Sb, Vzz lies along 2 different directions.", "By Löwdin's projections, Sb's p orbital along the axis of Vzz holds 1.20 electrons, and the two across it 1.19 each on average. These counts move charge from anions to cations, so they compare only between sites with like neighbours, and to about 0.03 electron. In our tests an imbalance of under 0.2 electron followed the gradient poorly.", "At Nb and V, a coarser mesh of k-points may change the gradient by up to a quarter, or by 0.04 × 10²¹ V/m² where it is small.", "The remaining notes are on the crystal's structure and ground state.", "Only some starts reach its moments, and DFT often gives such a metal moments that the real one lacks, so this one's may not be real."]}, "run_times": {"this_property": ["r²SCAN single point with electric field gradients, 2 runs (16 atoms, spin-polarised): 34 s (300 k-points) and 61 s (648 k-points) on 16 vCPUs (Intel Xeon).", "r²SCAN single point (16 atoms, 320 k-points, spin-polarised): 44 s on 16 vCPUs (Intel Xeon).", "Together these used 37 vCPU-minutes."]}}